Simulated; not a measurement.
{"formula": "La2Au3Al4Si2", "space_group": "Cmmm", "property": "optical response and colour of a metal", "method": {"name": "r²SCAN", "program": "dft", "known_error": "In our tests on 21 metals, its reflectance near 633 nm missed the measured one by 4 percentage points in the median, but by 19 to 28 in copper, TiN and AuAl₂, and in an earlier test by 38 in VN."}, "notes": ["The spectrum is that of independent particles, without local fields or spin–orbit coupling. The free electrons' damping isn't calculated, but taken as 0.1 eV. The transitions between bands are smeared by 0.1 eV, and their lifetimes, which would smooth peaks and dips, are left out.", "A reflectance is a flat surface's at normal incidence, and the colour is that of its mirror reflection in daylight. They and ε are means over polarisations. The film is free-standing and has that mean ε, and the sunlight is AM1.5G. The sphere is far smaller than the wavelength, and a value for a range is a mean over photon energy. The dip is the lowest clear local minimum from 390 to 750 nm, and its place is only rough.", "r²SCAN puts the filled d bands of Au too high, so any transitions from them begin too low, in a true metal by some tenths of an eV. r²SCAN misplaces the f levels of La, so the transitions from or to them are unreliable.", "The lowest plasmon is taken as the first energy at which ε₁ rises through zero with an ε₂ under 2, or under 5 if that zero is sharp. The strongest peak of energy loss can lie far higher. Over 8 eV ε₁ often grazes zero, so the plasmon can be many eV wide, and another zero could have counted. Its energy hasn't been tested against measurement."], "values": {"unscreened_plasma_energy_of_free_electrons_eV": 4.23, "least_unscreened_plasma_energy_over_polarisations_eV": 2.96, "polarisation_of_plasmon_and_onset": "along c", "lowest_plasmon_eV": 14.42, "interband_onset_eV": null, "reflectance_percent": {"450 nm": 43, "550 nm": 46, "633 nm": 48, "650 nm": 49}, "permittivity_at_633_nm": {"ε1": -0.11, "ε2": 14}, "dip_in_reflectance": {"wavelength_nm": 440, "reflectance_percent": 43}, "interband_ε2": {"0.5 eV": 48, "0.75 eV": 41, "1 eV": 31, "1.25 eV": 28, "1.5 eV": 20, "2 eV": 14, "3 eV": 14, "5 eV": 8.2}, "plasmonic_quality_−ε1/ε2_at_633_nm": 0.01, "colour_CIELAB": {"L*": 74, "a*": 0, "b*": 3, "C*": 3}, "sunlight_absorbed_by_an_opaque_piece_percent": 43, "daylight_through_a_10_nm_film_percent": 32, "width_of_hyperbolic_range_eV": 0.0, "absorption_of_a_small_sphere_in_water_um2_per_um3": {"400 to 700 nm": 17, "700 to 1350 nm": 6.3}, "mean_interband_ε2_from_800_to_2500_nm": 33}, "structure": {"cell": {"a": 4.298, "b": 23.945, "c": 4.337}, "sites": [["La", "4i", 0, 0.1756, 0], ["Au", "2a", 0, 0, 0], ["Au", "4j", 0, 0.3784, 0.5], ["Al", "4i", 0, 0.4389, 0], ["Al", "4j", 0, 0.061, 0.5], ["Si", "4j", 0, 0.2748, 0.5]], "relaxed_in": "r²SCAN", "starting_structure": "a guess, made by putting other elements into another crystal's structure, and relaxing or resizing it with learned potentials"}, "ground_state": {"method": "r²SCAN", "program": "dft", "energy_above_hull_meV_per_atom": 0, "magnetic_order": "none"}, "notes_on_the_results": {"notes": ["The free electrons' plasma energy is 4.23 eV (4.7 along a, 3.0 along b and 4.8 along c). The plasmon is given for light polarised along c, where the crystal conducts best. That polarisation's ε₁ first rises through zero at 1.78 eV, but with an ε₂ of 12 that is too damped to count as a plasmon. The lowest zero that is sharp, or has little loss, is the plasmon at 14.42 eV.", "For light polarised along c, the ε₂ of the transitions between bands is already over 1 at 0.3 eV, the lowest energy that is looked at, so no onset is given. A clear window, in which it stays under 1 just above the plasmon, is looked for only where the plasmon lies under 5 eV.", "At 633 nm, by axis, ε is −2.6 + 12i along a, 0.01 + 16i along b and 2.3 + 13i along c. Depending on the polarisation, it reflects 50% along a, 50% along b and 43% along c, a contrast of 7 points.", "The absorption of a small sphere of it in water has no strong, clear peak between 0.5 and 5 eV, but rises to 64 μm² per μm³ by 5 eV. The sphere's plasmon needs ε₁ near −3.5 and a small ε₂.", "From 0.60 eV to 1.47 eV, ε₁ is negative for one polarisation and positive for another, and that is the widest of several such stretches. But to count as hyperbolic it has to be larger in size than ε₂ in both, and no such range is 0.05 eV wide. Within that stretch it comes nearest at 1.08 eV, where ε is −17 + 41i along a, 8.9 + 34i along b and −17 + 21i along c."]}, "run_times": {"this_property": ["r²SCAN single point with independent-particle optics (11 atoms, 280 k-points, 89 empty bands): 23 min on 4 vCPUs (AMD EPYC)."]}}